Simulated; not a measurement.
{"material": "amorphous Ga₆₂In₃₈ oxide", "nominal_atomic_percent": {"Ga": 24.8, "In": 15.2, "O": 60.0}, "how_its_cells_were_made": "The learned potential PET-MAD-S 1.6 cooled 6 melts of about 100 atoms (starting temperature 3200 to 3600 K) at 70 to 80 K/ps, with its pressure corrected to DFT's, to 45% of their starting temperature, and then to 300 K in a few ps. VASP, in r²SCAN+rVV10 without spin, then relaxed each glass's atoms and volume at 0 K. Springs kept the hot anions from pairing. So fast a quench leaves more disorder than a real glass has, and the composition may really crystallise or unmix.", "cell": "Number 5 of 6. One cell's values scatter about the glass's.", "atoms_in_the_cell": {"Ga": 25, "In": 15, "O": 60}, "structure": {"method": "A learned potential's quench, last relaxed in r²SCAN+rVV10 by our DFT code.", "cubic_cell_side_angstrom": 10.698, "positions_angstrom": {"Ga": [[0.01, 10.41, 9.63], [1.98, 5.23, 5.63], [2.72, 10.45, 4.85], [1.45, 10.41, 2.11], [5.17, 5.2, 5.3], [3.92, 5.07, 2.36], [9.78, 8.64, 1.52], [6.67, 3.52, 1.58], [10.62, 3.42, 10.12], [8.47, 6.73, 9.43], [10.21, 10.38, 4.75], [9.65, 4.88, 7.87], [6.87, 6.32, 2.98], [3.25, 7.8, 6.28], [2.97, 1.26, 8.48], [4.85, 10.21, 7.3], [9.55, 4.39, 4.87], [4.32, 0.09, 10.63], [3.37, 8.15, 9.63], [9.48, 5.29, 2.11], [5.34, 1.07, 3.67], [7.47, 1.28, 9.93], [5.24, 5.74, 10.36], [8.03, 1.69, 5.34], [3.73, 2.53, 5.93]], "In": [[1.12, 6.19, 0.04], [6.83, 8.83, 0.51], [0.61, 7.56, 7.72], [2.37, 2.4, 0.67], [7.34, 9.67, 3.9], [0.37, 1.84, 7.01], [6.11, 7.32, 7.77], [1.32, 3.16, 3.67], [4.29, 8.42, 2.42], [3.08, 4.58, 8.59], [1.25, 7.46, 3.59], [9.54, 1.76, 2.05], [8.5, 9.86, 7.57], [6.68, 3.81, 7.61], [8.3, 7.08, 5.62]], "O": [[8.93, 0.84, 3.84], [2.92, 0.44, 1.2], [8.75, 7.94, 0.05], [0.26, 3.28, 5.51], [6.53, 0.62, 5.09], [9.76, 5.7, 6.27], [3.95, 9.43, 5.81], [3.7, 10.11, 8.87], [9.28, 0.82, 6.44], [8.27, 7.65, 7.75], [8.21, 9.47, 2.02], [4.05, 7.65, 7.92], [0.05, 9.26, 3.25], [4.3, 8.91, 0.36], [5.12, 4.83, 8.71], [2.91, 3.83, 4.88], [8.1, 3.46, 5.7], [0.2, 1.96, 0.44], [10.18, 4.85, 0.46], [0.83, 1.27, 2.9], [5.48, 10.09, 2.89], [3.66, 6.27, 5.41], [6.42, 9.42, 7.53], [5.94, 7.32, 1.72], [5.22, 3.57, 6.11], [10.68, 6.95, 1.84], [1.11, 0.26, 5.56], [1.56, 7.96, 9.64], [10.32, 6.23, 9.0], [2.6, 3.8, 2.14], [6.55, 5.88, 6.35], [5.41, 5.22, 3.5], [10.49, 9.38, 8.08], [3.64, 1.3, 4.41], [4.21, 1.15, 7.07], [8.91, 9.13, 5.4], [8.86, 0.12, 9.52], [1.72, 4.1, 10.1], [3.86, 1.9, 9.97], [6.95, 1.94, 8.36], [3.03, 6.71, 2.47], [9.9, 3.66, 3.04], [6.12, 2.49, 2.93], [6.2, 0.05, 10.6], [10.16, 3.23, 8.38], [0.87, 5.52, 4.21], [2.57, 9.34, 3.32], [8.71, 5.91, 3.82], [1.79, 5.69, 7.39], [1.16, 0.93, 8.78], [6.75, 7.69, 4.31], [1.48, 7.96, 5.8], [0.3, 9.84, 0.7], [8.02, 5.01, 8.75], [2.47, 2.84, 7.43], [7.94, 2.38, 0.71], [3.44, 6.28, 10.26], [6.43, 7.07, 9.81], [5.11, 4.44, 0.95], [7.64, 5.11, 1.68]]}}, "density": {"method": "The volume that VASP's r²SCAN+rVV10 gave after the learned potential's quench.", "known_error": "It was 4% from the measured density (root mean square) in 45 oxide glasses and dense films.", "g_per_cm3": 6.0}, "thermal_conductivity": {"method": "Calculated by the harmonic theory of Allen and Feldman, in r²SCAN+rVV10 without spin, by our plane-wave PAW DFT code. That relaxed the cell's atoms again at its volume, to 0.003 eV/Å, and found its force constants by perturbation theory, at 500 eV and Γ. They were interpolated to 4×4×4 wavevectors, with the long-ranged forces of the Born charges. A mode's diffusivity sums its couplings to the others by the heat flux, and we gave that sum's delta function a Gaussian's standard deviation of 1.1 meV, which is four spacings of the lower half of the modes. The modes have Bose–Einstein statistics, and the structure is frozen at every temperature. Anharmonicity, the long free paths of sound waves, any electrons' heat and a film's interfaces are left out.", "known_error": "It usually reads low, and it failed its check on films. For about 55 bulk oxide glasses at room temperature, it gave a median 0.8 of the measured value, and 0.65 to 1.1 for eight in ten. About a quarter of those were measured as diffusivities, which we multiplied by our own heat capacities. For 19 oxide and nitride films the median was 0.8 too, but that range was 0.5 to 1.6, and it predicted the changes between one laboratory's films no better than assuming none. In–Zn and In–Ga–Zn oxides read 0.45 to 0.75, and no oxide of Hf or Zr could be checked. Other temperatures are nearly unchecked, and the cold values can be much lower still, as Si₃N₄'s was at 100 K.", "at_300_k_w_per_m_k": 0.829, "along_x_y_and_z_at_300_k_w_per_m_k": [0.838, 0.833, 0.817], "by_temperature_w_per_m_k": {"100 K": 0.46, "150 K": 0.608, "200 K": 0.709, "250 K": 0.78, "300 K": 0.829, "400 K": 0.889, "500 K": 0.922, "600 K": 0.942}}, "dielectric_response": {"method": "Perturbation theory in r²SCAN+rVV10 by our DFT code, on a shifted 2×2×2 mesh, with the ions' part from the harmonic modes at Γ. One soft mode can dominate that part in a cell.", "known_error": "These weren't themselves checked against measurements. In 356 oxide cells both constants were a median 2% above those of a method in VASP, whose static constant erred by about 25% against measured oxides. That one was 1.6 to 1.8 times too high for five of nine films with much La or Zr, and only 0.4 to 0.6 of the four highest measured constants, those of Nb₂O₅, SrTa₂O₆, LaLuO₃ and a bismuth borate.", "electronic_dielectric_constant": 3.98, "static_dielectric_constant": 14.8, "mean_born_charges_e": {"Ga": 2.96, "In": 3.27, "O": -2.05}}, "run_times": ["r²SCAN+rVV10 relaxation, perturbation theory with a field and Allen–Feldman sums in our DFT code (100 atoms): 633 s on 16 vCPUs (AMD EPYC)."]}